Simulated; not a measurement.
{"formula": "RbNp2Cl11", "space_group": "Ibam", "property": "Bader charges", "method": {"name": "r²SCAN+U (U = 1 eV on Np), with Bader's analysis of the density", "program": "our DFT code", "known_error": "In our tests on over 100 crystals, our DFT code's and VASP's mean charges of an element differed by 0.01 e in the median, and by about 0.3 e at most, in perchlorates, where our DFT code's match a calculation with all the electrons."}, "notes": ["Sites are numbered by element in the order of the structure's list, and are given only where an element's atoms differ by 0.05 e or more.", "A Bader charge is not an oxidation state: in a salt it's usually smaller, and in an alloy it also counts how the atoms share the space.", "Our own script averages the atoms' charges, and gives any maximum of the density on a bond between two like atoms of a non-metal or metalloid to those atoms.", "The values leave out spin–orbit coupling.", "The remaining notes are on the crystal's structure and ground state.", "The ground state's moments on neptunium are the spins alone, without the orbital moments that spin–orbit coupling brings. The real moments on neptunium, and their order, may be quite different, or they may vanish.", "r²SCAN+U can choose the wrong magnetic order, or give one to a crystal that really has none."], "values": {"mean_charges_e": {"Rb": 0.91, "Np": 2.41, "Cl": -0.52}, "charges_of_unlike_sites_e": {"Cl1": -0.61, "Cl2": -0.5, "Cl3": -0.51, "Cl4": -0.51}, "mean_basin_volumes_Å3": {"Rb": 30.6, "Np": 17.2, "Cl": 33.7}}, "structure": {"cell": {"a": 12.218, "b": 12.43, "c": 13.773}, "sites": [["Rb", "4a", 0, 0, 0.25], ["Np", "8j", 0.1516, 0.3395, 0], ["Cl", "4d", 0.5, 0, 0], ["Cl", "8j", 0.2121, 0.6932, 0], ["Cl", "16k", 0.0447, 0.2412, 0.1275], ["Cl", "16k", 0.2447, 0.0612, 0.3714]], "relaxed_in": "r²SCAN+U (U = 1 eV on Np)", "starting_structure": "a calculated one from the Alexandria database"}, "ground_state": {"method": "r²SCAN+U", "program": "our DFT code", "energy_above_hull_meV_per_atom": 64, "magnetic_order": "antiferromagnetic"}, "notes_on_the_results": {"notes": ["The basins leave out 17% of the cell, where the density is under 0.001 electrons per bohr³."]}, "run_times": {"this_property": ["Our DFT code, r²SCAN+U single point with Bader charges (28 atoms, 45 k-points, spin-polarised): 59 s on 16 vCPUs (AMD EPYC)."]}}